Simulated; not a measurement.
{"formula": "Na5AgGe2S7", "space_group": "C2/c", "property": "band gap under pressure", "method": {"name": "r²SCAN, from cells of slightly less and more volume with the shape and atoms relaxed, at 0 K", "program": "dft", "known_error": "In our tests of r²SCAN on nine mostly stiff crystals without moments, the gap's dE/d ln V was on average 1.0 eV from the measured one and its dE/dP 7 meV per GPa, though a soft crystal's error per GPa can be many times that."}, "notes": ["The remaining notes are on the crystal's structure and ground state.", "r²SCAN puts Cu's and Ag's filled d levels too high, so such a compound's gap is typically 0.6 to 1.1 eV too narrow, and can close."], "structure": {"cell": {"a": 9.154, "b": 10.255, "c": 14.779, "beta": 103.89}, "sites": [["Na", "4a", 0, 0, 0], ["Na", "8f", 0.119, 0.3549, 0.0816], ["Na", "8f", 0.2435, 0.2236, 0.3599], ["Ag", "4e", 0, 0.9166, 0.25], ["Ge", "8f", 0.1592, 0.4223, 0.8603], ["S", "4e", 0, 0.4576, 0.25], ["S", "8f", 0.0625, 0.2368, 0.8928], ["S", "8f", 0.1307, 0.1128, 0.1837], ["S", "8f", 0.1953, 0.4338, 0.4746]], "relaxed_in": "r²SCAN", "starting_structure": "a measured one from the Crystallography Open Database"}, "values": {"gap_slope_with_pressure_meV_per_GPa": 40.1, "gap_slope_with_log_volume_eV": -1.18, "least_direct_gap_slope_with_log_volume_eV": -1.51, "hydrostatic_bulk_modulus_GPa": 29.3}, "ground_state": {"method": "r²SCAN", "program": "dft", "energy_above_hull_meV_per_atom": 0, "band_gap_eV": 2.28, "magnetic_order": "none"}, "notes_on_the_results": {"notes": ["With 2% less and more volume (steps of 0.02 in ln V), and the shape and atoms relaxed, the pressure changes by +0.61 and −0.56 GPa, which is a bulk modulus of 29.3 GPa. Each 1% of volume changes a by 0.49%, b by 0.25% and c by 0.24%, and the angles too.", "The r²SCAN gap changes by +24 meV when squeezed and by −23 meV when stretched, so dE/d ln V is −1.18 eV and dE/dP is 40.1 meV per GPa.", "The least direct gap changes by +32 meV when squeezed and by −29 meV when stretched, so its dE/d ln V is −1.51 eV and its dE/dP is 51.6 meV per GPa."]}, "run_times": {"this_property": ["r²SCAN relaxation in a fixed cell, 7 runs (30 atoms, 60 k-points): from 9 s (1 step) to 83 s (6 steps) on 16 vCPUs, summing to 6.4 min.", "r²SCAN single point with band energies, 3 runs (30 atoms, 18 k-points): from 17 s (bands at 24 k-points) to 24 s (bands at 34 k-points) on 16 vCPUs (Intel Xeon), summing to 60 s.", "Together these used 2.0 vCPU-hours."]}}